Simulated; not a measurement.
{"formula": "Sc4AuC2S", "space_group": "P-6m2", "property": "magnetic ground state among collinear orders", "method": {"name": "r²SCAN", "program": "dft", "known_error": "On metals with no moment on V to Ni or in an f shell in our tests, it told rightly whether a magnet has a net moment or is an antiferromagnet in 4 of 7, gave moments to 7 of 18 that have no magnetic order, and made weak magnets' moments several times too large. Its competing phases and elements may have used any of our builds. Put on one zero, their energies agreed within 0.13 meV per atom in nine of ten, but about one magnetic run in fifty ended in another state."}, "notes": ["The moments are spins alone, and a site's is that within a sphere whose radius is about 0.4 of its atom's shortest bond.", "A label such as Sc2 counts that element's sites, in the structure's order.", "The values with spin–orbit coupling rest on a further run, with no atom moved and the spins started along c. All the others leave it out.", "The polarisation is averaged over about 0.1 eV."], "caution": "Some of these results are doubtful; see the notes after them.", "structure": {"cell": {"a": 3.428, "c": 12.628}, "sites": [["Sc", "2g", 0, 0, 0.3609], ["Sc", "2h", "1/3", "2/3", 0.1694], ["Au", "1a", 0, 0, 0], ["C", "2i", "2/3", "1/3", 0.2626], ["S", "1d", "1/3", "2/3", 0.5]], "relaxed_in": "r²SCAN", "starting_structure": "a calculated one from the Open Quantum Materials Database"}, "values": {"magnetic_order": "ferromagnetic", "kind_of_order_is_decided_in_this_method": false, "net_moment_μB_per_formula_unit": 0.56, "magnetisation_T": 0.051, "site_moments_μB": {"Sc2": 0.08}, "spin_polarisation_at_fermi_level_percent": 38, "with_spin_orbit": {"net_spin_moment_μB_per_formula_unit": 0.52}, "without_it_on_the_same_k_points": {"net_spin_moment_μB_per_formula_unit": 0.6}, "list_of_orders": [{"order": "parallel spins", "energy_meV_per_magnetic_atom": 0}, {"order": "no moments", "energy_meV_per_magnetic_atom": 20}]}, "ground_state": {"method": "r²SCAN", "program": "dft", "energy_above_hull_meV_per_atom": 19}, "notes_on_the_results": {"notes": ["By their coarse meshes of k-points, the list's energies can be several meV off.", "The magnetic order is undecided, since a rougher run with opposed spins, which are slight within the atomic spheres, ended near or below parallel spins and wasn't followed up. The values are for the lowest of the other states. DFT often gives a metal weak moments that the real one lacks, so this one's may not be real.", "No state is clearly lower than this one, of those found from six collinear starts. The list's distances and energies, per magnetic atom, are from rougher runs with fewer k-points, on the structure relaxed from parallel spins. With the two compared states relaxed and with the full k-points, the best other state lies 12.7 meV per magnetic atom higher. Most of the moment lies outside the spheres of the atoms that count as magnetic, so these energies aren't couplings between those atoms' spins. One rougher run, whose opposed spins are slight within the atomic spheres, ended 0.5 meV per magnetic atom above parallel spins, and isn't counted among the other states. So parallel spins may lead by less or not at all. The atoms that count as magnetic here are half of the Sc."]}}